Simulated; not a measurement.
{"formula": "MoSe2", "space_group": "P6_3/mmc", "property": "point defect", "of": {"defect": "Se vacancy"}, "method": {"name": "HSE06 supercell at one k-point, with the atoms held where r²SCAN+rVV10 left them after a search in PBEsol, and corrected for its size", "program": "VASP 6.6.1, with our DFT code for the band gap and the permittivities, and pydefect 0.10.1 for the correction", "known_error": "Seven anion vacancies' levels were 0.5 eV from measured ones on average."}, "notes": ["Charges from +2 to −2 were calculated, in a supercell of 54 atoms whose images lie 9.9 Å apart. There, at one mean-value k-point, away from Γ, VASP relaxed nine defect structures with PBEsol, and then, with r²SCAN+rVV10, the best at each charge that the defect held. A relaxation stops, often at its first step in the second functional, once it is predicted to gain under 4 meV more in the first or 8 meV in the second, and that gain is counted. One that runs out of steps may have up to 50 meV left. The size correction (after Kumagai and Oba) uses a static permittivity of 6.5 to 16.3 by axis.", "The remaining notes are on the crystal's structure and ground state.", "A real form can lie above another if it is made at high pressure or temperature. DFT can also misrank two forms, as r²SCAN puts rutile above anatase, and hcp Co above bcc."], "caution": "Some of these results are doubtful; see the notes after them.", "values": {"host_band_gap_eV": 1.48, "stable_charges": [0, -1], "transition_levels": [{"charges": "0/-1", "above_valence_band_eV": 0.94, "below_conduction_band_eV": 0.54}]}, "structure": {"cell": {"a": 3.309, "c": 13.224}, "sites": [["Mo", "2b", 0, 0, 0.25], ["Se", "4f", "1/3", "2/3", 0.1248]], "relaxed_in": "r²SCAN+rVV10", "starting_structure": "a calculated one from the Materials Project"}, "ground_state": {"method": "r²SCAN+rVV10", "program": "our DFT code", "energy_above_hull_meV_per_atom": 6, "magnetic_order": "none"}, "notes_on_the_results": {"notes": ["The perfect crystal gains by a distortion that a defect or a carrier set off in another calculation, so it is probably unstable at 0 K, and these numbers are for the undistorted form.", "VASP then ran HSE06 on three of the defect's structures and on the perfect cell, with the atoms held. Those are the states that were stable in r²SCAN or might become so, and the hybrid hasn't tested any other charge. The valence-band top is the perfect cell's highest level, moved by r²SCAN's step from its k-point to the true top, and the gap of 1.5 eV is HSE06's by our DFT code.", "As the Fermi level rises through the gap, the defect's charge goes from 0 to −1. (0/−1) lies 0.94 eV above the valence-band top and 0.54 eV below the conduction-band bottom. No positive state was found to be stable in the gap.", "Counting from the valence-band top, the study from r²SCAN+rVV10's energies, in the same gap, has (0/−1) at 0.99 eV.", "At a charge of 0, its 3 nearest Mo (at first 2.53 Å away) move about 0.05 Å inwards. At a charge of −1, with one unpaired electron and 84% of the atoms' spin on three Mo, its 3 nearest Mo (at first 2.53 Å away) move about 0.05 Å inwards.", "The remaining notes are on the crystal's structure and ground state.", "The crystal lies 6 meV per atom above another structure of this formula, one from the Materials Project in space group R3m.", "At its size, the gap in r²SCAN+rVV10 is typically 20 to 40% too narrow, by our tests, and can be under half the real one."]}, "run_times": {"this_property": ["Our DFT code, r²SCAN single point, 2 runs (6 atoms): 4 s (98 k-points) and 5 s (363 k-points) on 4 vCPUs (Intel Xeon).", "Our DFT code, r²SCAN single point with band energies, 4 runs (6 atoms): from 3 s (98 k-points, bands at 22 k-points) to 7 s (98 k-points, bands at 70 k-points) on 4 vCPUs, summing to 19 s.", "Our DFT code, HSE06 single point with band energies (6 atoms, 128 k-points, bands at 3 k-points): 32 s on 16 vCPUs (AMD EPYC).", "Our DFT code, r²SCAN DFPT Γ-point phonons, permittivity and Born charges with their ground state (6 atoms, 128 k-points, 128-point k-mesh for the density and further k-points of its own for the field's response): 53 s on 4 vCPUs (AMD EPYC).", "pydefect, finite-size charge corrections, 11 runs: 2 to 3 s each on 4 vCPUs, summing to 23 s.", "Its runs, timed or not, include those on the perfect crystal, and the semilocal search for the defect's structures."]}}